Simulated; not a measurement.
{"formula": "Na3Fe2O6", "space_group": "C2", "property": "electric field gradients and quadrupole couplings", "method": {"name": "r²SCAN+U (U = 2.5 eV on Fe)", "program": "dft", "known_error": "In our tests on 74 crystals, none a known magnet or with a U, 83 quadrupole couplings lay typically 10% from the measured ones, but small ones can be far off, and in four salts with nearly degenerate d orbitals Fe's Mössbauer splittings were mostly 1.6 to 3 times too large."}, "notes": ["The gradients are for atoms at rest. Vzz is the tensor's principal value of largest size. A coupling is the size of eQVzz/h, for the isotope's tabulated quadrupole moment Q (Stone, IAEA, INDC(NDS)-0833, 2021). A site's number counts its element's sites in the structure's order.", "The gradients are those of the magnetic state, whose order, uneven filling of the orbitals or slight distortion can give a site a gradient or an asymmetry that the structure's symmetry forbids. Where it makes a site's atoms differ, the largest is given. An NQR line leaves out the hyperfine field of that order, which would split it.", "The remaining notes are on the crystal's structure and ground state.", "In our tests on oxides, the gap in r²SCAN with a U missed measured ones by 0.5 eV on average, and was about as often too wide as too narrow.", "r²SCAN+U can choose the wrong magnetic order, or give one to a crystal that really has none."], "caution": "Some of these results are doubtful; see the notes after them.", "values": {"sites": {"Na1": {"Vzz_1e21_V_per_m2": -1.99, "asymmetry": 0.84, "Vzz_axis": "at 38° to its shortest bond (to O)", "isotope": "23Na", "quadrupole_coupling_size_MHz": 5.0, "highest_NQR_line_MHz": 2.77}, "Na2": {"Vzz_1e21_V_per_m2": -2.25, "asymmetry": 0.34, "Vzz_axis": "at 15° to its shortest bond (to O)", "isotope": "23Na", "quadrupole_coupling_size_MHz": 5.66, "highest_NQR_line_MHz": 2.89}, "Na3": {"Vzz_1e21_V_per_m2": 1.01, "asymmetry": 0.6, "Vzz_axis": "at 59° to its shortest bond (to O)", "isotope": "23Na", "quadrupole_coupling_size_MHz": 2.55, "highest_NQR_line_MHz": 1.35}, "Fe1": {"Vzz_1e21_V_per_m2": 1.88, "asymmetry": 0.56}, "Fe2": {"Vzz_1e21_V_per_m2": -2.53, "asymmetry": 0.56}, "O1": {"Vzz_1e21_V_per_m2": 11.9, "asymmetry": 0.46, "isotope": "17O", "quadrupole_coupling_size_MHz": 7.38, "highest_NQR_line_MHz": 2.13}, "O2": {"Vzz_1e21_V_per_m2": -7.78, "asymmetry": 0.88, "isotope": "17O", "quadrupole_coupling_size_MHz": 4.82, "highest_NQR_line_MHz": 1.3}, "O3": {"Vzz_1e21_V_per_m2": -8.72, "asymmetry": 0.44, "isotope": "17O", "quadrupole_coupling_size_MHz": 5.4, "highest_NQR_line_MHz": 1.56}}}, "structure": {"cell": {"a": 5.138, "b": 8.982, "c": 5.736, "beta": 108.46}, "sites": [["Na", "2a", 0, 0, 0], ["Na", "2a", 0, 0.3423, 0], ["Na", "2b", 0, 0.8427, 0.5], ["Fe", "2b", 0, 0.1734, 0.5], ["Fe", "2b", 0, 0.5111, 0.5], ["O", "4c", 0.1885, 0.3585, 0.694], ["O", "4c", 0.2252, 0.5334, 0.3029], ["O", "4c", 0.2312, 0.1556, 0.3113]], "relaxed_in": "r²SCAN+U (U = 2.5 eV on Fe)", "starting_structure": "a calculated one from the Open Quantum Materials Database"}, "ground_state": {"method": "r²SCAN+U", "program": "dft", "energy_above_hull_meV_per_atom": 78, "magnetic_order": "antiferromagnetic"}, "notes_on_the_results": {"notes": ["Where the asymmetry is near 1, Vzz's sign and axis say little.", "The remaining notes are on the crystal's structure and ground state.", "The electrons with a U may settle in several states, and this is the lowest that a search found in this cell."]}, "run_times": {"this_property": ["r²SCAN+U single point with electric field gradients (22 atoms, 180 k-points, spin-polarised): 65 s on 16 vCPUs (Intel Xeon)."]}}